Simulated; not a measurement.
{"formula": "Er2SiO4Se", "space_group": "Pbcm", "property": "refractive index and optical absorption", "method": {"name": "r²SCAN by independent particles, moved to HSE06's gap, without excitons, local fields, phonons or spin–orbit coupling", "program": "our DFT code"}, "notes": ["The 4f electrons of Er are held in the core, so every transition from or to them is missing, and the real crystal can absorb light below these onsets.", "The onsets share the error of HSE06's gap. In our tests on six semiconductors with 4f electrons in the core, HSE06's gap was narrower than the measured one, mostly an edge of absorption, by 0.35 eV on average and by up to 0.6.", "The remaining notes are on the crystal's structure and ground state.", "Er is calculated as trivalent, with its 4f electrons held in the core, so their moment and levels are left out. Its PAW file is pslibrary's, regenerated with an added f projector that was set by agreement with VASP.", "The gap in r²SCAN is usually too narrow, but the 4f levels that are left out, above all Pr's and Tb's, can really lie inside a wide gap, and make the real one narrower still."], "values": {"refractive_index_at_long_wavelengths": 2.16, "electronic_permittivity": 4.68, "refractive_index_at_589_nm": 2.24, "refractive_index_at_589_nm_by_polarisation": {"along a": 2.25, "along b": 2.25, "along c": 2.21}, "birefringence_at_long_wavelengths": 0.037, "birefringence_at_589_nm": 0.042, "abbe_number": 21, "onset_of_direct_absorption_at_1_per_μm_eV": 3.8, "onset_above_band_gap_eV": 0.08, "onset_of_direct_absorption_at_10_per_μm_eV": 3.94, "direct_absorption_at_589_nm_per_μm": 0, "efficiency_of_an_ideal_solar_cell_0.5_μm_thick_by_direct_absorption_percent": 0.3}, "structure": {"cell": {"a": 5.948, "b": 6.859, "c": 10.692}, "sites": [["Er", "4c", 0.1079, 0.25, 0], ["Er", "4d", 0.368, 0.5272, 0.25], ["Si", "4c", 0.6126, 0.25, 0], ["O", "8e", 0.2229, 0.5674, 0.0317], ["O", "8e", 0.4446, 0.2414, 0.6212], ["Se", "4d", 0.0751, 0.871, 0.25]], "relaxed_in": "r²SCAN", "starting_structure": "a calculated one from the Materials Project"}, "ground_state": {"method": "r²SCAN", "program": "our DFT code", "energy_above_hull_meV_per_atom": 2, "magnetic_order_without_4f_moments": "none"}, "notes_on_the_results": {"notes": ["Every transition is moved up by 0.50 eV, which makes the least direct gap 3.72 eV, as in HSE06. That is also its band gap.", "The transition across r²SCAN's least direct gap, at Γ, is forbidden or nearly so: its Kane energy 2|p|²/m is under 0.01 eV. The first transition at that point whose mean Kane energy is 1 eV or more lies 0.08 eV higher.", "Some polarisation reaches 1 per μm at 3.78 eV, and at 4.25 eV all of them do, a spread of 0.47 eV. By axis, it is first reached at 3.90 eV along a, 3.78 eV along b and 4.25 eV along c.", "Up to 11 eV, the mean ε₂, smoothed by 0.1 eV, has peaks of 1.9 at 4.2 eV and 8.6 at 6.4 eV."], "on_the_method": {"known_error": "We have no test with 4f electrons held in the core, and in our tests on 54 other crystals with direct gaps over 1.2 eV, it missed the refractive index measured below the gap by 3% on average."}}, "run_times": {"this_property": ["Our DFT code, HSE06 single point with band energies (32 atoms, 18 k-points, bands at 7 k-points): 7.0 min on 16 vCPUs (AMD EPYC).", "Our DFT code, r²SCAN single point with independent-particle optics, 2 runs (32 atoms, 36 k-points): 46 s (1 k-point for the optics, 90 empty bands) and 16 min (134 empty bands, k·p interpolation between the k-points) on 4 vCPUs (AMD EPYC).", "Together these used 3.0 vCPU-hours."]}}